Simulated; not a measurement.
{"formula": "Ce3Si2", "space_group": "P4/mbm", "property": "vacancy", "of": {"defect": "Ce vacancy", "charge": 0}, "method": {"name": "r²SCAN supercell, relaxed in a fixed cell", "program": "dft", "known_error": "In 25 pure metals the vacancy's energy was 0.3 eV from the measured one on average and up to 1.1 eV off; no alloy or metallic compound was checked, and of magnetic compounds only two oxides, whose O vacancies were 0.3 and 0.9 eV too high."}, "notes": ["An element's sites are numbered in the order in which the structure lists them.", "The remaining notes are on the crystal's structure and ground state.", "r²SCAN leaves the 4f electron of trivalent Ce at the Fermi level, which can make an insulator a metal. A partly filled 4f shell has several states in r²SCAN, and a calculation can end in one that is up to 0.1 eV per atom above the lowest.", "r²SCAN can give a metal moments that are too large, or that the real one lacks, and can choose the wrong order."], "caution": "Some of these results are doubtful; see the notes after them.", "structure": {"cell": {"a": 7.793, "c": 4.241}, "sites": [["Ce", "2a", 0, 0, 0], ["Ce", "4h", 0.178, 0.678, 0.5], ["Si", "4g", 0.3893, 0.8893, 0]], "relaxed_in": "r²SCAN", "starting_structure": "a calculated one from the Materials Project"}, "values": {"formation_energy_with_its_atom_put_in_its_element_eV": null, "element_as": null, "change_of_net_moment_muB": null}, "ground_state": {"method": "r²SCAN", "program": "dft", "energy_above_hull_meV_per_atom": 17, "magnetic_order": "ferrimagnetic", "kind_of_order_is_decided_in_this_method": false}, "notes_on_the_results": {"notes": ["Those differ slightly, which adds to the error of any difference between the runs, and can by itself fail a check.", "Its energy isn't settled. The supercell's run with the atom put back didn't finish, so it isn't known how much the crystal itself gains by distorting. In a supercell of 60 atoms that repeats every 11.0 Å, the calculation gave 1.26 eV for the vacancy on Ce1, against fcc Ce (space group Fm-3m). The cell's net moment changed by −1.10 μB. A lone vacancy's energy in this crystal may be very different, so nothing here counts as a value. A learned potential (PET-OMat) gave DFT its first guess.", "The remaining notes are on the crystal's structure and ground state.", "The magnetic order is undecided, since the lowest states are too close to rank with confidence.", "In its magnetic order, a distortion strains the crystal by up to 0.3% and shifts atoms by up to 0.02 Å, which is averaged out in the structure that is given."]}, "run_times": {"this_property": ["The learned potential PET-OMat, relaxations of a supercell with a vacancy (59 atoms, 8 defect positions): 44 s on 16 vCPUs (AMD EPYC).", "r²SCAN relaxation in a fixed cell, 2 runs (59 atoms, 16 k-points, spin-polarised): 3.1 min (5 steps) and 3.5 min (6 steps) on 16 vCPUs (AMD EPYC).", "r²SCAN relaxation in a fixed cell, with its SCF unconverged, 3 runs (16 k-points, spin-polarised): from 23 min to 70 min (both of those: 59 atoms) on 16 vCPUs, summing to 2.3 h.", "r²SCAN relaxation in a fixed cell, unfinished, 2 runs (59 atoms, 16 k-points, spin-polarised): 5.0 h each on 32 vCPUs (Intel Xeon).", "r²SCAN single point, with its SCF unconverged, 4 runs (spin-polarised): from 3.3 min (20 atoms, 48 k-points) to 45 min (59 atoms, 16 k-points) on 16 vCPUs, summing to 93 min.", "r²SCAN single point, with its SCF unconverged, 2 runs (60 atoms, 96 k-points, spin-polarised): 61 to 71 min each on 32 vCPUs (Intel Xeon).", "r²SCAN single point, 3 runs (spin-polarised): from 24 min (20 atoms, 288 k-points) to 2.3 h (59 atoms, 16 k-points) on 32 vCPUs, summing to 4.9 h.", "r²SCAN single point (20 atoms, 48 k-points, spin-polarised): 9.2 min on 16 vCPUs (AMD EPYC).", "r²SCAN single point, 2 runs (59 atoms, 96 k-points, spin-polarised): 14 to 18 min each on 16 vCPUs (Intel Xeon).", "r²SCAN relaxation in a fixed cell, out of memory (60 atoms, 16 k-points, spin-polarised): 2 s on 32 vCPUs (Intel Xeon).", "r²SCAN relaxation in a fixed cell (60 atoms, 16 k-points, spin-polarised, 5 steps): 1.7 h on 16 vCPUs (Intel Xeon).", "r²SCAN single point, out of memory (60 atoms, 96 k-points, spin-polarised): 5 s on 32 vCPUs (Intel Xeon).", "Together these used 650 vCPU-hours.", "Its runs, timed or not, include those on the perfect crystal, but not any shared ones behind its element's energy."]}}